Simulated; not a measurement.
{"formula": "Cr", "space_group": "Im-3m", "property": "dilute substitutional solute", "of": {"solute": "Au"}, "method": {"name": "r²SCAN supercell, relaxed in a fixed cell and corrected for its strain", "program": "dft", "known_error": "In pure non-magnetic metals, plain r²SCAN missed 22 measured heats of solution by 0.13 eV on average and up to 0.5, 32 changes of volume by 0.6 Å³ and up to 3.8, with transition metals' the worst, and 18 bindings with a vacancy by 0.07 eV and up to 0.2, and all three heats at saturation were 0.3 to 0.7 eV too high; no magnet was checked in this functional."}, "notes": ["One atom of Au took the place of one of Cr in an antiferromagnetic supercell of 64 atoms that repeats every 10.3 Å, and the atoms were relaxed in the fixed cell.", "No site between the atoms was calculated. Each relaxation kept its starting symmetry, so a lower form with less would have been missed. Zero-point motion and the entropy of vibrations are left out.", "The remaining notes are on the crystal's structure and ground state.", "r²SCAN can give a metal moments that are too large, or that the real one lacks, and can choose the wrong order.", "r²SCAN's large moments on Cr made several metals' volumes over 5% too large in our tests."], "caution": "The crystal's structure or ground state is in some doubt; see the notes after the results.", "structure": {"cell": {"a": 2.961}, "sites": [["Cr", "2a", 0, 0, 0]], "relaxed_in": "r²SCAN", "starting_structure": "a measured one from the Crystallography Open Database"}, "values": {"replaces": "Cr", "heat_of_solution_from_its_element_eV": 0.84, "heat_of_solution_at_saturation_eV": 1.13, "change_of_volume_Å3_per_solute_atom": 10.2, "solute_moment_μB": 0.3}, "ground_state": {"method": "r²SCAN", "program": "dft", "energy_above_hull_meV_per_atom": 0, "magnetic_order": "antiferromagnetic"}, "notes_on_the_results": {"notes": ["Its heat of solution is 0.84 eV, counted from fcc Au (space group Fm-3m). At saturation the heat is 1.13 eV, with a chemical potential, counted from the element at 0 K, of −0.29 eV for Au, in equilibrium with solid CrAu (structure by analogy). The higher that is, the less dissolves.", "Relaxing moves the nearest atoms: 14 Cr by between 0.02 Å inwards and 0.09 Å outwards. By the cell's stress and the host's bulk modulus, each atom of Au would swell the crystal by 10.2 Å³, or 78% of a mean atom's volume. For the fixed cell's strain, 0.03 eV has been taken off its energy there. For so large a misfit, larger cells changed the heats by up to 0.2 eV in our tests. The Au has a moment of 0.27 μB. A real solute's may fluctuate or be screened, which this calculation can't show, and its size and heat depend on it.", "The remaining notes are on the crystal's structure and ground state.", "Its volume ends 8% larger than in the measured structure from which it began, which is beyond the usual error.", "Learned potentials relaxed some other structures of this formula and put them higher, and DFT didn't calculate them, so one may still be lower."]}, "run_times": {"this_property": ["Choice of a supercell: 4 s on 16 vCPUs (AMD EPYC).", "r²SCAN single point, 3 runs (2 atoms, 6,912 k-points, spin-polarised): 6 to 7 s each on 4 vCPUs (AMD EPYC), summing to 19 s.", "r²SCAN single point (64 atoms, 6×6×6 k-mesh, spin-polarised): 80 s on 16 vCPUs (AMD EPYC).", "r²SCAN relaxation in a fixed cell, 2 runs (64 atoms, 3×3×3 k-mesh, spin-polarised): 30 s (4 steps) and 51 s (5 steps) on 16 vCPUs (AMD EPYC).", "Together these used 45 vCPU-minutes.", "Its runs, timed or not, include those on the perfect crystal, but not any shared ones behind its elements' energies and its competing phases."]}}